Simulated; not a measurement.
{"formula": "Ba2InGaO5", "space_group": "Imma", "property": "point defect", "of": {"defect": "In vacancy"}, "method": {"name": "r²SCAN supercell at one k-point, searched from several starting structures in PBEsol, corrected for its size, and set against HSE06's band edges", "program": "VASP 6.6.1, with our DFT code for the band edges and the permittivity, and pydefect 0.10.1 for the correction", "known_error": "This sort of defect wasn't checked systematically, but donors' levels deeper than 0.1 eV were 0.4 eV from measured ones on average, and anion vacancies' 0.6 eV, and localised holes were up to 0.8 eV too deep; formation energies were 0.5 eV off for Schottky and Frenkel pairs, nearly all in halides, and a like calculation of neutral oxygen vacancies was 0.8 eV off."}, "notes": ["Charges from +3 to −3 were calculated, in a supercell of 90 atoms whose images lie 12.2 Å apart. There, at one mean-value k-point, away from Γ, VASP relaxed 60 defect structures with PBEsol, and then, with r²SCAN, the best at each charge that the defect held. A relaxation stops, often at its first step in the second functional, once it is predicted to gain under 4 meV more in the first or 8 meV in the second, and that gain is counted. One that runs out of steps may have up to 50 meV left. The size correction (after Kumagai and Oba) uses a static permittivity of 14.2 to 20.0 by axis.", "The remaining notes are on the crystal's structure and ground state.", "The gap of an oxide of Zn, Cd, In or tetravalent Sn in r²SCAN is often half the real one."], "caution": "Some of these results are doubtful; see the notes after them.", "values": {"host_band_gap_eV": 2.91, "stable_charges": null, "transition_levels": [{"charges": "+3/+2", "above_valence_band_eV": 0.22, "below_conduction_band_eV": 2.69}, {"charges": "+2/+1", "above_valence_band_eV": null, "below_conduction_band_eV": null}, {"charges": "+1/0", "above_valence_band_eV": null, "below_conduction_band_eV": null}, {"charges": "0/-2", "above_valence_band_eV": null, "below_conduction_band_eV": null}, {"charges": "-2/-3", "above_valence_band_eV": 1.08, "below_conduction_band_eV": 1.83, "kind": "hole localised at the defect"}], "formation_energy_with_fermi_level_at_valence_band_top_eV": {"+3": 3.1, "+2": 3.32, "+1": null, "0": 4.34, "-1": 5.19, "-2": 5.88, "-3": 6.96}, "formation_energy_with_fermi_level_in_mid_gap_eV": 2.59, "growth_for_these_energies": {"favours_the_defect": "most", "chemical_potentials_from_elements_at_0_K_eV": {"In": -3.33}, "in_equilibrium_with": ["O₂ gas at 1000 K and 1 bar", "solid Ba₄Ga₂O₇ from the Materials Project"]}, "opposite_growth": {"chemical_potentials_from_elements_at_0_K_eV": {"In": 0.0}, "in_equilibrium_with": ["elemental In"], "adds_to_formation_energy_eV": 3.33}, "unpaired_electrons": {"+3": null, "+2": 1, "0": 1, "-2": 1, "-3": 0}, "capture_of_a_carrier": {"charge_before": -2, "captures": "electron", "zero_phonon_line_eV": 1.83, "relaxation_energy_eV": 0.89, "mean_phonon_energy_meV": 45, "huang_rhys_factor": 19.7, "classical_barrier_to_nonradiative_capture_eV": 0.25, "emission_peak_if_radiative_eV": 0.94, "emission_width_at_300_K_eV": 0.56}}, "structure": {"cell": {"a": 5.939, "b": 15.535, "c": 6.136}, "sites": [["Ba", "8h", 0, 0.1191, 0.5057], ["In", "4a", 0, 0, 0], ["Ga", "4e", 0, 0.25, 0.0651], ["O", "4c", 0.25, 0.25, 0.25], ["O", "8g", 0.25, 0.0113, 0.25], ["O", "8h", 0, 0.1459, 0.9296]], "relaxed_in": "r²SCAN", "starting_structure": "a calculated one from the Materials Project"}, "ground_state": {"method": "r²SCAN", "program": "our DFT code", "energy_above_hull_meV_per_atom": 0, "magnetic_order": "none"}, "notes_on_the_results": {"notes": ["Aligned by the mean electrostatic potential, HSE06's valence-band top lies 0.60 eV below r²SCAN's, and its conduction-band bottom 0.23 eV above r²SCAN's, whose gap is 2.08 eV with the supercell's settings. Unless it is said below, a deep level stays put while those edges move, so its depth changes by that edge's shift.", "The level (+1/0) isn't given: a further electron may well be held like the one before it, but this method can't show how deeply. Whatever that state's energy, the charges +2 and 0 cross 0.51 eV above the valence-band top and 2.40 eV below the conduction-band bottom. The charge of 0 may not be stable at all, since the state at a charge of +1 may lie lower. The level (0/−2) isn't settled, since if the localised hole comes out too deep, it comes out too near the valence band. The crossing (0/−3) doesn't depend on that, and lies 0.87 eV above the valence-band top. At the level (−2/−3) the hole is localised on a single O (one with 4 Ba and 1 In neighbours). Its energy is taken from the orbital that it empties, in the distorted cell with that orbital filled, since r²SCAN would spread it out, and moves with the valence-band top from r²SCAN to HSE06.", "At a charge of −3, its 6 nearest O (at first 2.14 to 2.31 Å away) move by 0.1 to 0.4 Å outwards. At a charge of 0, with one unpaired electron and 79% of the atoms' spin on two O, its 6 nearest O (at first 2.14 to 2.31 Å away) move by up to 0.6 Å outwards and 0.6 Å inwards, and two O have formed a bond of 1.38 Å. At a charge of +2, with one unpaired electron and 93% of the atoms' spin on four O, its 6 nearest O (at first 2.14 to 2.31 Å away) move by up to 0.6 Å outwards and 0.6 Å inwards, and 4 atoms have between them formed 2 O–O bonds of 1.43 Å. At a charge of +3, with two unpaired electrons and 96% of the atoms' spin on four O, its 6 nearest O (at first 2.14 to 2.31 Å away) move by up to 0.5 Å outwards and 0.7 Å inwards, and 4 atoms have between them formed 2 O–O bonds of 1.34 Å. At a charge of −2 the defect has the localised hole. 59% of its orbital is on one O, with 20% in all on two more O nearby. The first O's bond to In, of 2.05 Å, lengthens by 0.08 Å, and its 4 bonds to Ba, of 2.62 to 2.74 Å, lengthen by between 0.03 and 0.17 Å.", "At a charge of −2 the defect can capture an electron from the conduction-band bottom, which frees 1.83 eV. The atoms then move, by 3.5 amu^½ Å in mass-weighted distance, and give 0.89 eV to phonons, so the emission peaks at 0.94 eV. Of that relaxation, 0.34 eV is the correction for the cell's size, mostly for the ions' polarisation beyond it. The motion and its forces are only those within the cell. By the forces that set off that motion, the phonons' mean energy is 45 meV, and so the Huang–Rhys factor is 20. That makes the band 0.47 eV wide at half its height in the cold, and 0.56 eV at 300 K. The two states' parabolas cross 0.25 eV up, which is the classical barrier to capture without light. Any error in HSE06's gap passes into these energies. Stiff modes rule the phonons' mean energy, so the Huang–Rhys factor is a lower bound. In our tests in GaN, this method's emission peaks were 0.15 to 0.9 eV too low.", "At a charge of −1 or above, the vacancy's holes can bond the anions around it in many ways. So further starting structures brought those anions together, or moved one towards the empty site. The most promising new structures, if any, were also relaxed in r²SCAN, and count where it finds them clearly lower. A still lower one isn't ruled out. The spin isn't settled, since with no unpaired electrons the charge of +3 lies only about 0.12 eV higher than with two. That near the valence-band top, and at so high a charge, (+3/+2) may not lie in the gap at all, given the error of the correction for the cell's size.", "These further numbers aren't settled. A state at a charge of +1 isn't counted, since this method can't put a further, loosely held hole on the same footing as the trapped first one. If it is counted, then by r²SCAN's own states, at +3, +2, +1, 0, −1, −2 and −3, without the trapped one, the metastable (+2/+1) lies 0.52 eV above the valence-band top.", "There is only a bound on the energy at a charge of +1, so the levels on either side aren't settled.", "These numbers aren't settled, and are only for information. The charges that came out stable are +3, +2, 0, −2 and −3. With the Fermi level at the valence-band top, the formation energy came out at 6.17 eV or less at a charge of +1. A bound isn't a run's energy, but that of the next charge with a weakly bound carrier added. Counted from the valence-band top, the runs put the level (+2/0) at 0.51 eV and the level (0/−2) at 0.77 eV.", "O₂ is taken as no richer than at 1000 K and 1 bar, and all else is at 0 K. With the Fermi level less than 0.59 eV below the conduction-band bottom its energy is below zero, so it would form until it had pushed the Fermi level back.", "The level (+3/+2) lies inside r²SCAN's own valence band, and would leave the gap if it moved with that edge to HSE06's. Each charge's spin was chosen at a k-point that splits degenerate levels, and in PBEsol unless another came close there, so a higher one may be the true one. HSE06 often makes so wide a gap too narrow, by a few tenths of an eV or, in the widest, by over 2 eV, so levels may lie further from one edge or both than is given, and one just inside the true gap may be missed. The edges' error also passes into the formation energies of charged states, and of those with a shallow or localised carrier.", "The remaining notes are on the crystal's structure and ground state.", "The crystal's relaxation began in space group Ima2 with 18 atoms in the primitive cell, and ended within 0.03 Å of the higher symmetry of space group Imma."]}, "run_times": {"this_property": ["Our DFT code, r²SCAN single point, 2 runs (18 atoms): 20 s (32 k-points) and 43 s (144 k-points) on 4 vCPUs (AMD EPYC).", "Our DFT code, HSE06 single point (18 atoms, 32 k-points): 62 s on 16 vCPUs (AMD EPYC).", "Our DFT code, r²SCAN single point with band energies (18 atoms, 64 k-points, bands at 4 k-points): 27 s on 4 vCPUs (AMD EPYC).", "Our DFT code, r²SCAN DFPT Γ-point phonons, permittivity and Born charges with their ground state (18 atoms, 64 k-points, further k-points of its own for the field's response): 2.1 min on 16 vCPUs (Intel Xeon).", "pydefect, finite-size charge corrections, 74 runs: 2 to 7 s each on 4 vCPUs, summing to 3.5 min.", "Its runs, timed or not, include those on the perfect crystal, and any on an element, but not those behind its hull of competing phases."]}}